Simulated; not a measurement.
{"formula": "MgWPt6", "space_group": "Fm-3m", "property": "electric field gradients and quadrupole couplings", "method": {"name": "r²SCAN", "program": "dft", "known_error": "These runs use's own PAW data, which differ from the ground state's."}, "notes": ["The gradients are for atoms at rest. Vzz is the tensor's principal value of largest size.", "Spin–orbit coupling is left out, which can move the gradients at and beside W and Pt. In our tests it moved some heavy elements' by next to nothing, and Bi's in Bi₂Se₃ by over half.", "We haven't compared a gradient at Pt with measurement, so the known error doesn't cover it."], "caution": "Some of these results are doubtful; see the notes after them.", "structure": {"cell": {"a": 7.855}, "sites": [["Mg", "4a", 0, 0, 0], ["W", "4b", 0.5, 0.5, 0.5], ["Pt", "24d", 0, 0.25, 0.25]], "relaxed_in": "r²SCAN", "starting_structure": "a calculated one, made by putting other elements into a structure from the Materials Project or the Crystallography Open Database and relaxing it with the learned potential PET-OMat"}, "values": {"sites": {"Mg": {"Vzz_1e21_V_per_m2": 0.0}, "W": {"Vzz_1e21_V_per_m2": 0.0}, "Pt": {"Vzz_1e21_V_per_m2": -7.6, "asymmetry": 0.4, "Vzz_axis": "along ⟨100⟩"}}}, "ground_state": {"method": "r²SCAN", "program": "dft", "energy_above_hull_meV_per_atom": 12, "magnetic_order": "none"}, "notes_on_the_results": {"notes": ["At Pt, a coarser mesh of k-points changes the gradient by 8%.", "By Löwdin's projections in the DFT code, Pt's d orbitals hold 9.01 electrons, and dxy + dx²−y² − (dxz + dyz)/2 − dz² is +0.02, with z along the axis of Vzz. These counts move charge from anions to cations, so they compare only between sites with like neighbours, and to about 0.03 electron. A positive imbalance makes Vzz more positive, but uneven p orbitals, which aren't counted, often outweigh it.", "The gradient at Pt is what is left of large parts that cancel.", "The remaining notes are on the crystal's structure and ground state.", "The crystal lies 12 meV per atom above another structure of this formula, one from OQMD in space group P4/mmm."]}, "run_times": {"this_property": ["r²SCAN single point with electric field gradients (8 atoms, 15×15×15 k-mesh): 27 s on 4 vCPUs (Intel Xeon).", "r²SCAN single point with electric field gradients on a coarser k-mesh as a check (8 atoms, 12×12×12 k-mesh): 26 s on 4 vCPUs (Intel Xeon).", "r²SCAN single point (8 atoms, 9×9×9 k-mesh): 10 s on 4 vCPUs (AMD EPYC).", "Together these used 4.2 vCPU-minutes."]}}